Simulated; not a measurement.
{"formula": "Ca2Ga3Al5", "space_group": "Ibam", "property": "Bader charges", "method": {"name": "r²SCAN, with Bader's analysis of the density", "program": "our DFT code", "known_error": "In our tests on over 100 crystals, our DFT code's and VASP's mean charges of an element differed by 0.01 e in the median, and by about 0.3 e at most, in perchlorates, where our DFT code's match a calculation with all the electrons."}, "notes": ["Sites are numbered by element in the order of the structure's list, and are given only where an element's atoms differ by 0.05 e or more.", "A Bader charge is not an oxidation state: in a salt it's usually smaller, and in an alloy it also counts how the atoms share the space.", "Our own script averages the atoms' charges, and gives any maximum of the density on a bond between two like atoms of a non-metal or metalloid to those atoms.", "Electrons between the atoms, as in an electride, count as an atom's unless the density has a maximum there."], "values": {"mean_charges_e": {"Ca": 1.39, "Ga": -1.92, "Al": 0.6}, "charges_of_unlike_sites_e": {"Ga1": -1.28, "Ga2": -2.24, "Al1": 1.14, "Al2": 0.5, "Al3": 0.42}, "mean_basin_volumes_Å3": {"Ca": 14.9, "Ga": 30.6, "Al": 16.2}}, "structure": {"cell": {"a": 10.907, "b": 12.199, "c": 6.088}, "sites": [["Ca", "8j", 0.2424, 0.1258, 0], ["Ga", "4a", 0, 0, 0.25], ["Ga", "8j", 0.1409, 0.3807, 0], ["Al", "4b", 0.5, 0, 0.25], ["Al", "8g", 0, 0.2617, 0.25], ["Al", "8j", 0.1313, 0.8719, 0]], "relaxed_in": "r²SCAN", "starting_structure": "a calculated one from the Alexandria database"}, "ground_state": {"method": "r²SCAN", "program": "our DFT code", "energy_above_hull_meV_per_atom": 21, "magnetic_order": "none"}, "run_times": {"this_property": ["Our DFT code, r²SCAN single point with Bader charges (20 atoms, 256 k-points): 22 s on 16 vCPUs (AMD EPYC)."]}}